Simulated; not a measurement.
{"material": "amorphous SiO₂/largely crystalline HfO₂ with an oxide layer of Li, at 3.6×10¹⁴ cations/cm²", "family": "thinner and thicker dipole layers between amorphous silica and largely crystalline hafnia", "design": {"dopant": "Li", "codopant": null, "share": 50, "cations": 4}, "added_cations_1e14_per_cm2": {"Li": 3.63}, "method": "Learned potentials made this structure. NEP89 quenched the two films, and PET-MAD relaxed them, and then, with every mass set to 25 u, melted the middle of the stack at 5000 K, held it at 3200 K for 4.5 ps, cooled it to 1400 K in 9 ps and then to 100 K, and relaxed it. r²SCAN at 500 eV (PAW, Γ point, dipole correction) then relaxed it for up to 12 steps, towards 0.12 eV/Å. Atoms tagged 0 stayed where the potentials put them, and those tagged 2 moved as one body. The undoped stacks' and crystalline oxides' values were calculated beforehand in the DFT code, with the same PAW files. A threshold shift is the vacuum step of a blank, which is the same stack with a layer of HfO₂, less this stack's. The blank's layer has as many cations as this one. What HSE06 adds to the blank is taken from a blank with eight. No cell was tested for whether bonds still join the silica to the hafnia.", "check_against_measurements": "At this dose the method failed its check. With La, Al and Y, mean shifts from the blank were 0.165 V off, where predicting no shift gives 0.166, though the three came out in the measured order. From the stack with no layer, which wasn't the check's zero, they were 0.05 V off. The measured values were interpolated or scaled from other doses, and the other elements and quantities are unchecked at this one. No measured shift was compared for Li.", "limits": "There is no silicon channel, gate metal or fixed charge, and the layer was put at the interface by hand. The potentials have no explicit long-range electrostatics. PET-MAD's energies favour large dipoles more than r²SCAN's do, so it probably exaggerates differences between layers. The slab's free faces can set its gap. The melt's height is fixed by an assumed volume for each oxide, which the added thickness mostly repeats.", "note": "This is one small glass. Its step scatters from glass to glass by 0.6 to 1.2 V, depending on the layer, so only the mean of many is a prediction. A state's shares are as the DFT code divides it among the atoms, and another division would give other shares.", "zero_of_the_shifts": "The blank only adds HfO₂ to HfO₂, which should shift nothing, yet its vacuum step lies 0.21 ± 0.05 V from that of the stack with no layer, for an unknown cause. So the zero of these shifts is unsure by about that much, and those from the blank were mostly more negative than the measured ones.", "threshold_shift_of_all_cells_V": {"mean": -0.721, "standard_error": 0.085, "cells": 127, "mean_from_the_stack_with_no_layer": -0.509}, "r2SCAN": {"vacuum_step_hafnia_less_silica_eV": -1.086, "slab_gap_eV": 3.812, "highest_filled_state_shares": {"Si": 0.05, "O": 0.92, "Hf": 0.0, "Li": 0.02}, "lowest_empty_state_shares": {"Si": 0.0, "O": 0.38, "Hf": 0.61, "Li": 0.0}, "threshold_shift_V": -0.067, "largest_force_left_eV_per_angstrom": 0.114, "dopants": {"Li": {"effective_coordination_number": 3.19, "oxygen_bond_angstrom": 2.008, "share_of_its_oxygens_on_Si": 0.85, "share_of_its_oxygens_on_Hf": 0.38}}, "Si_O_Si_bridges": 40, "oxygens_on_one_Si": 17, "O_O_bonds": 0}, "structure_from_the_learned_potentials": {"cell_angstrom": [10.5, 10.5, 27.0], "elements": "Si O O O O Si O Si O O O O O O O O Si O O O O Si Si O Si Si Si Si O O O O O O O O O Si O O O Si Si O O O Si O Si Si Si Si O O Si O O O O O O O Si Si O O Si Si O Si O O Hf O O O Hf O O Hf O Hf Hf Hf O O O Hf Hf Hf O O O O O O O O O O O Hf O Hf Hf O O O Hf Hf O Hf O Hf O O O O O Hf Hf O O O O O Hf O O O O Hf Hf O Hf O O O O O O O Hf Hf Li O O Li Li Li", "tags": "111110011001101000000000011101110111111111001001100110110110101100000001212111111121211212121212122122221121111111212222212221112212211122221222111111", "positions_angstrom": [[2.708, 9.866, 10.984], [3.014, 3.462, 11.477], [4.449, 9.507, 13.576], [2.52, 8.28, 11.04], [6.509, 4.428, 16.385], [8.188, 0.898, 6.83], [1.486, 5.811, 5.181], [3.787, 3.69, 14.699], [1.711, 5.932, 9.648], [5.612, 6.841, 7.177], [10.018, 4.666, 8.44], [10.386, 10.274, 12.092], [8.164, 4.003, 11.377], [2.063, 1.444, 7.801], [8.794, 9.472, 10.345], [3.98, 1.221, 5.852], [5.26, 0.381, 6.423], [0.76, 6.857, 7.496], [5.217, 0.581, 8.023], [10.128, 4.132, 5.934], [8.543, 2.496, 7.156], [6.962, 6.324, 7.976], [1.515, 7.2, 6.09], [6.756, 0.891, 6.017], [4.861, 9.972, 9.131], [2.197, 6.664, 11.016], [9.466, 0.362, 10.888], [7.217, 9.805, 16.73], [9.312, 0.175, 5.855], [4.218, 10.319, 10.574], [7.256, 6.431, 11.658], [1.011, 6.45, 12.052], [3.102, 7.544, 6.303], [6.419, 10.077, 15.238], [4.248, 4.733, 13.526], [2.371, 0.216, 12.322], [6.272, 9.39, 9.755], [8.574, 2.822, 12.463], [1.846, 10.354, 9.761], [10.256, 1.19, 9.675], [6.757, 5.46, 9.345], [4.076, 4.53, 11.871], [1.259, 4.335, 5.894], [4.125, 8.691, 8.438], [3.643, 6.085, 11.475], [7.865, 5.227, 7.11], [2.407, 1.551, 6.17], [6.627, 8.316, 13.246], [7.614, 7.007, 13.127], [0.943, 5.465, 8.317], [9.067, 4.085, 7.189], [7.76, 9.169, 9.134], [5.588, 4.309, 11.328], [0.387, 9.993, 7.72], [5.64, 8.918, 14.426], [8.485, 1.439, 11.55], [1.448, 0.438, 5.474], [5.306, 7.717, 15.554], [2.3, 3.099, 14.369], [7.754, 7.709, 8.408], [10.095, 2.992, 13.107], [8.077, 10.421, 8.175], [6.964, 5.023, 10.917], [1.045, 10.376, 13.186], [0.643, 8.482, 5.537], [5.111, 9.277, 6.098], [0.287, 9.986, 6.096], [4.492, 8.036, 6.981], [2.027, 2.975, 5.437], [0.948, 0.635, 8.721], [1.867, 4.512, 7.397], [7.526, 2.644, 13.676], [8.244, 9.694, 20.281], [8.372, 6.081, 17.781], [4.363, 9.687, 21.767], [4.966, 2.583, 14.861], [1.817, 6.076, 16.577], [7.999, 0.82, 16.435], [9.023, 3.462, 15.837], [0.505, 7.185, 13.822], [7.242, 6.004, 14.327], [4.311, 7.98, 17.618], [0.409, 0.933, 21.378], [9.584, 0.906, 17.73], [7.129, 0.945, 19.998], [0.368, 6.218, 18.072], [7.914, 8.286, 16.346], [5.66, 0.94, 21.391], [6.908, 6.421, 16.242], [3.001, 6.178, 20.287], [3.19, 9.72, 18.191], [1.554, 9.68, 21.805], [5.834, 2.332, 17.424], [4.363, 6.182, 21.769], [3.159, 6.24, 18.147], [1.555, 6.178, 21.806], [3.37, 0.567, 15.988], [6.808, 6.194, 21.819], [1.558, 2.679, 21.805], [0.055, 7.252, 15.858], [4.413, 4.438, 19.804], [0.411, 7.931, 21.382], [4.409, 0.935, 19.806], [0.41, 4.431, 21.381], [0.415, 2.782, 15.082], [1.972, 6.078, 14.568], [4.366, 2.69, 21.76], [5.782, 9.704, 17.609], [7.033, 2.64, 15.601], [9.68, 7.861, 17.576], [9.136, 7.441, 13.27], [1.819, 9.895, 16.095], [0.833, 4.28, 16.473], [9.671, 4.47, 17.618], [9.656, 0.945, 19.794], [3.411, 2.712, 18.186], [9.66, 7.939, 19.798], [4.413, 7.93, 19.809], [9.613, 9.694, 21.752], [5.66, 4.44, 21.393], [8.246, 6.194, 20.287], [3.674, 4.619, 16.084], [7.131, 7.942, 20.001], [6.809, 2.692, 21.813], [6.806, 9.692, 21.811], [8.358, 9.683, 18.177], [4.846, 4.236, 17.694], [5.582, 6.326, 17.757], [1.882, 0.93, 19.99], [9.614, 6.188, 21.76], [8.771, 2.727, 18.26], [8.244, 2.695, 20.283], [2.999, 9.681, 20.288], [1.348, 9.001, 14.036], [4.37, 0.972, 17.687], [2.701, 8.07, 16.33], [9.658, 4.442, 19.798], [1.887, 7.929, 19.997], [7.131, 4.447, 20.003], [1.883, 4.43, 19.992], [0.607, 1.605, 16.748], [9.617, 2.69, 21.754], [5.662, 7.938, 21.396], [2.999, 2.682, 20.283], [3.716, 6.5, 13.992], [0.81, 0.777, 14.481], [0.293, 9.599, 17.395], [4.222, 0.816, 14.25], [1.516, 3.255, 12.387], [5.524, 9.296, 11.881]]}, "structure_after_r2SCAN": {"cell_angstrom": [10.5, 10.5, 27.0], "elements": "Si O O O O Si O Si O O O O O O O O Si O O O O Si Si O Si Si Si Si O O O O O O O O O Si O O O Si Si O O O Si O Si Si Si Si O O Si O O O O O O O Si Si O O Si Si O Si O O Hf O O O Hf O O Hf O Hf Hf Hf O O O Hf Hf Hf O O O O O O O O O O O Hf O Hf Hf O O O Hf Hf O Hf O Hf O O O O O Hf Hf O O O O O Hf O O O O Hf Hf O Hf O O O O O O O Hf Hf Li O O Li Li Li", "tags": "111110011001101000000000011101110111111111001001100110110110101100000001212111111121211212121212122122221121111111212222212221112212211122221222111111", "positions_angstrom": [[2.714, 9.901, 11.017], [2.551, 3.471, 11.334], [4.167, 9.187, 13.314], [2.613, 8.308, 10.904], [6.048, 4.211, 16.319], [8.188, 0.898, 6.83], [1.486, 5.811, 5.181], [3.38, 3.464, 14.596], [1.726, 5.94, 9.626], [5.612, 6.841, 7.177], [10.018, 4.666, 8.44], [10.296, 10.34, 12.003], [7.759, 3.931, 11.397], [2.063, 1.444, 7.801], [8.793, 9.431, 10.308], [3.98, 1.221, 5.852], [5.26, 0.381, 6.423], [0.76, 6.857, 7.496], [5.217, 0.581, 8.023], [10.128, 4.132, 5.934], [8.543, 2.496, 7.156], [6.962, 6.324, 7.976], [1.515, 7.2, 6.09], [6.756, 0.891, 6.017], [4.861, 9.972, 9.131], [2.1, 6.762, 10.968], [9.377, 0.381, 10.793], [6.687, 9.617, 16.657], [9.312, 0.175, 5.855], [4.209, 10.371, 10.562], [6.638, 6.294, 11.68], [0.805, 6.769, 11.878], [3.102, 7.544, 6.303], [5.828, 9.913, 15.203], [3.926, 4.472, 13.43], [2.279, 0.158, 12.4], [6.259, 9.364, 9.75], [8.216, 2.704, 12.406], [1.811, 10.422, 9.829], [10.198, 1.202, 9.605], [6.636, 5.428, 9.295], [3.712, 4.404, 11.775], [1.259, 4.335, 5.894], [4.125, 8.691, 8.438], [3.394, 6.04, 11.636], [7.865, 5.227, 7.11], [2.407, 1.551, 6.17], [6.473, 8.184, 13.338], [7.242, 6.759, 13.108], [0.943, 5.465, 8.317], [9.067, 4.085, 7.189], [7.746, 9.164, 9.119], [5.159, 4.162, 11.066], [0.387, 9.993, 7.72], [5.256, 8.681, 14.327], [8.29, 1.392, 11.396], [1.448, 0.438, 5.474], [4.853, 7.493, 15.434], [1.881, 2.938, 14.251], [7.754, 7.709, 8.408], [9.708, 2.927, 13.077], [8.077, 10.421, 8.175], [6.57, 4.908, 10.847], [0.882, 10.307, 13.158], [0.643, 8.482, 5.537], [5.111, 9.277, 6.098], [0.287, 9.986, 6.096], [4.492, 8.036, 6.981], [2.027, 2.975, 5.437], [0.948, 0.635, 8.721], [1.867, 4.512, 7.397], [7.142, 2.4, 13.572], [7.683, 9.505, 20.163], [7.859, 5.899, 17.682], [3.802, 9.498, 21.649], [4.547, 2.342, 14.766], [1.297, 5.916, 16.468], [7.496, 0.611, 16.314], [8.578, 3.267, 15.741], [0.142, 7.09, 13.704], [6.88, 5.759, 14.305], [3.809, 7.769, 17.517], [-0.152, 0.744, 21.26], [9.07, 0.731, 17.62], [6.568, 0.756, 19.88], [-0.165, 6.058, 17.927], [7.395, 8.104, 16.247], [5.1, 0.751, 21.274], [6.397, 6.207, 16.176], [2.44, 5.989, 20.169], [2.614, 9.544, 18.05], [0.993, 9.491, 21.687], [5.335, 2.117, 17.33], [3.802, 5.993, 21.651], [2.609, 6.063, 18.036], [0.994, 5.989, 21.688], [2.925, 0.335, 15.851], [6.247, 6.005, 21.701], [0.997, 2.49, 21.687], [-0.361, 7.22, 15.743], [3.852, 4.249, 19.686], [-0.15, 7.742, 21.264], [3.848, 0.746, 19.688], [-0.151, 4.242, 21.263], [0.01, 2.619, 15.026], [1.446, 5.822, 14.421], [3.805, 2.501, 21.642], [5.258, 9.486, 17.552], [6.592, 2.439, 15.498], [9.164, 7.706, 17.457], [8.808, 6.999, 13.052], [1.356, 9.692, 16.084], [0.372, 4.091, 16.428], [9.158, 4.276, 17.512], [9.095, 0.756, 19.676], [2.898, 2.511, 18.06], [9.1, 7.75, 19.68], [3.852, 7.741, 19.691], [9.052, 9.505, 21.634], [5.099, 4.251, 21.276], [7.685, 6.005, 20.169], [3.244, 4.402, 15.966], [6.57, 7.753, 19.883], [6.248, 2.503, 21.696], [6.245, 9.503, 21.693], [7.813, 9.507, 18.07], [4.353, 4.008, 17.596], [5.052, 6.116, 17.67], [1.321, 0.742, 19.872], [9.054, 6.0, 21.642], [8.214, 2.541, 18.138], [7.683, 2.506, 20.165], [2.438, 9.492, 20.17], [1.046, 8.891, 13.965], [3.868, 0.778, 17.567], [2.257, 7.858, 16.199], [9.097, 4.253, 19.68], [1.326, 7.74, 19.879], [6.57, 4.258, 19.885], [1.322, 4.241, 19.874], [0.122, 1.432, 16.705], [9.056, 2.501, 21.636], [5.101, 7.749, 21.278], [2.438, 2.493, 20.165], [3.24, 6.256, 13.741], [0.473, 0.644, 14.45], [-0.232, 9.435, 17.349], [3.873, 0.522, 14.126], [1.115, 3.226, 12.356], [5.458, 9.048, 11.792]]}, "run_times": ["melt and quench of 2 cells with the learned potential PET-MAD, 64 runs (150 atoms): 2,123 to 4,184 s each on 4 vCPUs (AMD EPYC, Intel Xeon).", "r²SCAN relaxation, 127 runs (150 atoms): 63 to 584 s each on 16 vCPUs (AMD EPYC, Intel Xeon).", "HSE06 single point, 4 runs (150 atoms): 293 to 664 s each on 16 vCPUs (AMD EPYC)."]}